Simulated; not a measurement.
{"formula": "Eu2AmTaO6", "space_group": "P2_1/c", "property": "magnetic ground state among collinear orders", "method": {"name": "r²SCAN", "program": "dft", "known_error": "On compounds of Ce, Yb and the actinides in our tests, it told rightly whether a magnet has a net moment or is an antiferromagnet in 29 of 41, and gave moments to 30 of 43 that have no magnetic order."}, "notes": ["The moments are spins alone, and a site's is that within a sphere whose radius is about 0.4 of its atom's shortest bond.", "A label such as O1 counts that element's sites, in the structure's order.", "The values with spin–orbit coupling rest on a further run, with no atom moved and the spins started along c. All the others leave it out.", "Nearly all the compounds of Am from which the hull is built are copies of like elements' compounds, so a missing competing phase is likelier than usual.", "r²SCAN can make the volume of a compound of divalent Eu 5% too small.", "A partly filled 5f shell has several states in r²SCAN, and a calculation can end in one that is up to 0.1 eV per atom above the lowest, with another gap and another ranking of the magnetic orders. In our tests against measurement, r²SCAN bound trivalent americium too weakly, by about 0.8 eV for each Am atom, and tetravalent by 0.4. So it can make americium divalent where it really isn't.", "The moments on americium are the spins alone, without the orbital moment. In trivalent americium, the usual kind, the orbital moment cancels the spin, so americium may really have no moment.", "With spin–orbit coupling a gap in r²SCAN is usually too narrow, so it needn't be nearer the real one than the gap without."], "caution": "Some of these results are doubtful; see the notes after them.", "values": {"magnetic_order": "ferromagnetic", "kind_of_order_is_decided_in_this_method": true, "net_moment_μB_per_formula_unit": 20.0, "magnetisation_T": 1.61, "site_moments_μB": {"Eu": 6.57, "Am": 5.64, "Ta": 0.04, "O1": -0.03, "O2": -0.03, "O3": -0.03}, "with_spin_orbit": {"sizes_of_spin_moments_μB": {"Eu": 6.54, "Am": 5.43}, "net_spin_moment_μB_per_formula_unit": 19.78}, "without_it_on_the_same_k_points": {"sizes_of_spin_moments_μB": {"Eu": 6.57, "Am": 5.64}, "net_spin_moment_μB_per_formula_unit": 20.0}}, "structure": {"cell": {"a": 5.796, "b": 5.989, "c": 10.115, "beta": 124.53}, "sites": [["Eu", "4e", 0.2656, 0.0542, 0.748], ["Am", "2a", 0, 0, 0], ["Ta", "2d", 0.5, 0, 0.5], ["O", "4e", 0.1615, 0.0446, 0.2754], ["O", "4e", 0.2796, 0.6828, 0.0567], ["O", "4e", 0.3936, 0.2238, 0.0666]], "relaxed_in": "r²SCAN", "starting_structure": "a guess, made by putting other elements into another crystal's structure, with its cell estimated from like compounds, by learned potentials and a fit to DFT's volumes"}, "ground_state": {"method": "r²SCAN", "program": "dft", "energy_above_hull_meV_per_atom": 7}, "notes_on_the_results": {"notes": ["By their coarse meshes of k-points, the list's energies can be several meV off.", "This is the lowest state found from 11 collinear starts. The list's distances and energies, per Eu or Am atom, are from rougher runs with fewer k-points, on the structure relaxed from parallel spins. With the two compared states relaxed and with the full k-points, the best other state lies 5.4 meV per Eu or Am atom higher. The list leaves out further states, from +8.7 up.", "r²SCAN puts europium's filled 4f states too high, so the real gap may be much wider than r²SCAN's. r²SCAN puts the filled 5f levels of americium too high and the empty ones too low, so the real gap may be much wider than r²SCAN's, as it was by 1.5 to 2 eV in our tests of three dioxides."]}}